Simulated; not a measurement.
{"formula": "SrAg2SiS4", "space_group": "I222", "property": "point defect", "of": {"defect": "interstitial H"}, "method": {"name": "r²SCAN supercell at one k-point, searched from several starting structures in PBEsol, corrected for its size, and set against HSE06's band edges", "program": "VASP 6.6.1, with our DFT code for the band edges and the permittivity, and pydefect 0.10.1 for the correction", "known_error": "Hydrogen's levels were 0.07 eV from measured ones on average in eight semiconductors; formation energies were 0.5 eV off for Schottky and Frenkel pairs, nearly all in halides, and a like calculation of neutral oxygen vacancies was 0.8 eV off."}, "notes": ["Charges from +1 to −1 were calculated, in a supercell of 48 atoms whose images lie 10.2 Å apart. There, at one mean-value k-point, away from Γ, VASP relaxed twelve defect structures with PBEsol, and then, with r²SCAN, the best at each charge that the defect held. A relaxation stops, often at its first step in the second functional, once it is predicted to gain under 4 meV more in the first or 8 meV in the second, and that gain is counted. One that runs out of steps may have up to 50 meV left. The size correction (after Kumagai and Oba) uses a static permittivity of 10.4 to 14.7 by axis.", "H₂ is taken as no richer than at 1000 K and 1 bar, and all else is at 0 K. Steam and hydrogen's other gaseous compounds are counted only as solids at 0 K, so in a crystal that hydrogen reduces easily the true formation energy is higher.", "Only its likeliest places were calculated, so a lower one may have been missed. Only the nearest neighbours are listed, so longer bonds may be left out.", "The remaining notes are on the crystal's structure and ground state.", "r²SCAN puts Cu's and Ag's filled d levels too high, so such a compound's gap is typically 0.6 to 1.1 eV too narrow, and can close."], "values": {"host_band_gap_eV": 1.71, "stable_charges": [1, -1], "transition_levels": [{"charges": "+1/-1", "above_valence_band_eV": 0.42, "below_conduction_band_eV": 1.29}], "formation_energy_with_fermi_level_at_valence_band_top_eV": {"+1": 1.53, "0": 2.15, "-1": 2.37}, "formation_energy_with_fermi_level_in_mid_gap_eV": 1.51, "growth_for_these_energies": {"favours_the_defect": "most", "chemical_potentials_from_elements_at_0_K_eV": {"H": -0.71}, "in_equilibrium_with": ["H₂ gas at 1000 K and 1 bar"]}, "capture_of_a_carrier": {"charge_before": 1, "captures": "electron", "zero_phonon_line_eV": 1.09, "relaxation_energy_eV": 1.45, "mean_phonon_energy_meV": null, "huang_rhys_factor": null, "classical_barrier_to_nonradiative_capture_eV": null, "emission_peak_if_radiative_eV": null, "emission_width_at_300_K_eV": null}}, "structure": {"cell": {"a": 6.747, "b": 6.841, "c": 7.626}, "sites": [["Ag", "4i", 0, 0, 0.2966], ["Sr", "2b", 0.5, 0, 0], ["Si", "2d", 0, 0.5, 0], ["S", "8k", 0.1827, 0.3164, 0.8422]], "relaxed_in": "r²SCAN", "starting_structure": "a calculated one, made by putting other elements into a structure from the Materials Project or the Crystallography Open Database and relaxing it with the learned potential PET-OMat"}, "ground_state": {"method": "r²SCAN", "program": "our DFT code", "energy_above_hull_meV_per_atom": 0, "magnetic_order": "none"}, "notes_on_the_results": {"notes": ["Aligned by the mean electrostatic potential, HSE06's valence-band top lies 0.43 eV below r²SCAN's, and its conduction-band bottom 0.15 eV above r²SCAN's, whose gap is 1.13 eV with the supercell's settings. Unless it is said below, a deep level stays put while those edges move, so its depth changes by that edge's shift.", "The level (+1/−1) takes more than one electron at once (negative U), and there the charge 0 lies 0.20 eV higher.", "At a charge of +1, it has 1 S at 1.36 Å. At a charge of −1, it has 2 Ag at 1.84 Å and 1 Sr at 2.47 Å.", "At a charge of +1 the defect can capture an electron from the conduction-band bottom, which frees 1.09 eV. The atoms then rearrange, by 9.0 amu^½ Å in mass-weighted distance, and give 1.45 eV to phonons, which is more than that, so it gives off no light. Of that relaxation, 0.14 eV is the correction for the cell's size, mostly for the ions' polarisation beyond it. The motion and its forces are only those within the cell. An atom moves by 1.5 Å or more, so that distance is too long if a like site lies nearer. By the forces that set off that motion, the phonons' mean energy is 34 meV, and so the Huang–Rhys factor is 42. The two states' parabolas cross 0.02 eV up, which is the classical barrier to capture without light. Any error in HSE06's gap passes into these energies. This capture is at the level (+1/0), 0.62 eV above the valence-band top and 1.09 eV below the conduction-band bottom. That isn't among the levels above, since the state at a charge of 0 misses being stable by 0.20 eV where it comes nearest. In that state, with one unpaired electron and 68% of the atoms' spin on two Ag, one H and two S, it has 2 Ag at 1.76 Å and 1 Sr at 2.52 Å. One pair of parabolas doesn't describe so long a move, so the phonons' energy, the Huang–Rhys factor and the barrier can't be trusted. In our tests in GaN, this method's emission peaks were 0.15 to 0.9 eV too low."]}, "run_times": {"this_property": ["Our DFT code, r²SCAN single point (8 atoms, 4×4×4 k-mesh): 5 s on 4 vCPUs (AMD EPYC).", "Our DFT code, HSE06 single point (8 atoms, 96 k-points): 4.3 min on 16 vCPUs (AMD EPYC).", "Our DFT code, r²SCAN single point with band energies (8 atoms, 108 k-points, bands at 4 k-points): 11 s on 4 vCPUs (AMD EPYC).", "Our DFT code, r²SCAN DFPT Γ-point phonons, permittivity and Born charges with their ground state (8 atoms, 96 k-points, further k-points of its own for the field's response): 96 s on 4 vCPUs (Intel Xeon Platinum 8488C).", "pydefect, finite-size charge corrections, 13 runs: 2 to 3 s each on 4 vCPUs (AMD EPYC), summing to 30 s.", "Its runs, timed or not, include those on the perfect crystal, and any on an element, but not those behind its hull of competing phases."]}}